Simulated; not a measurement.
{"film": "Cu", "face": "Cu(111)", "precursor": "[CuCl]3", "co_reactants": ["chd"], "abbreviations": {"chd": "1,3-cyclohexadiene, C6H8", "C6H6": "benzene, C6H6"}, "about": "A calculated cycle of thermal atomic layer deposition (ALD), in growth on one face of the film itself, so it says nothing of nucleation on another material. Its values are calculated, and use a measurement only where they say so. The precursor and the process may never have been tried, and volatility wasn't calculated. * marks an adsorbed species, (g) a gas and (s) a solid. Formulas show which atoms are joined, and no multiple bonds.", "caveat": "In rev-vdW-DF2's tests of this slab with Cl, CO and an adatom, a finer k-mesh than the energies' moved an energy of adsorption by up to 0.02 eV (1.4%), a wider cell (where the site was the same) by 0.03 eV (2.2%), and more held layers by 0.04 eV (3.0%), where the percentages are of those energies' mean size.", "series": ["Thermal ALD on Cu(111) with chd, in which the metal's precursor changes", "Thermal ALD on Cu(111) from [CuCl]3, in which the co-reactant changes", "Thermal ALD from [CuCl]3 and chd, in which the film or its face changes"], "conditions": "[CuCl]3 at 10 Pa for 2 s, then chd at 100 Pa for 10 s, each followed by 5 s in vacuum. Single CuCl units are in equilibrium with larger molecules, which are taken to land as such units with no barrier.", "method": {"slab": "The slab was cut from the crystal at rev-vdW-DF2's lattice (a = 3.608 Å), and is 6.2 Å thick, with its lowest 50% of atoms held.", "dft": "Plane-wave PAW DFT in our DFT code. Each adsorbed fragment and each step was calculated alone on a slab about 11 to 14 Å wide. Learned potentials proposed poses and paths, and rev-vdW-DF2 gave the structures and the adsorbates' harmonic vibrations. r²SCAN+rVV10, optB88-vdW and RPBE are single points on those. optB88-vdW is close kin to rev-vdW-DF2, so their agreement shows little. RPBE has no dispersion, and can leave a molecule unbound on those structures, which acts as a false barrier to its landing, so its kinetics means little for bulky precursors.", "network": "The steps were listed by rule: the loss of each ligand, the scissions of small fragments, chosen transfers of H and of ligands, and the ways to volatile products. A step outside that list may be faster. A metal complex or silane that any of our cycles doses is taken only in the pose in which it lands, even where a step makes it on the face. Some have a form that is lower by 0.2 to about 2 eV, so such a step can be far too slow. A larger ligand breaks down only by the one or two routes that a rough search with the learned potential PET-MAD found easiest, and takes H in one order. That choice matters: for one Ru precursor, adding other cycles' carbon fragments cut the growth 7 to 600 times, and the precursor's own deposition thousands of times.", "rates": "Harmonic transition-state theory, on the adsorbates' own modes less a saddle's lowest, with those under 50 cm⁻¹ raised to that, and ideal gases with their full entropy. There's no tunnelling, and equivalent paths count once. Diffusion and a molecule's landing in its adsorbed state are assumed to have no barrier. An atom joins or leaves a solid, with no barrier, as a bare adatom. On a flat face a lone one usually lies well above the solid, so the last ligand may leave more easily at a real step or island. A metal atom can also do so with one of the face's O, as at a kink, and in a further run with one halogen. Either can give etching, which may or may not be real. Where DFT's layers of a compound film's own elements, or of Al or Zn, gather into islands, atoms also pass straight between those and the solids, which can speed etching as well as growth, though a step's values are a lone adatom's. Other atoms first have to leave theirs.", "simulation": "Our own mean-field rate equations, with 15 sites a nm² and nothing fitted to measurements, ran from the clean face for up to 100 cycles. Residues can go on building up for thousands, so even a growth that isn't marked as still changing may later fall, or stop. By-products never return, one with a metal, Si or B but no C or H leaves no faster than its vapour pressure in that functional allows (where it isn't also a reactant, and the calculated solids and 100 Pa of O2 can make it up; RPBE's is often many powers of ten above the others', and can give false etching), and the face keeps its structure. In a cycle, residues stay on top and block the face, and a solid that their chemical potentials favour is only noted. The precursor was also run by itself, on the steps that all its cycles on this face share, and once more with its metal's carbides, nitrides, oxides and phosphides free to grow and one atomic layer of the film within reach. Any carbon of its own can also become graphite, with no barrier, in a third such run, and in no other. In those three its own O, and its N except on a nitride, are crowded as its other fragments are. No other solid has a surface of its own, so the model can miss the growth of an oxide that ends a real window. The cycles ended sooner only where they repeated exactly, or were very slow to integrate. Any others are marked as still changing if their deposit varied by over 5% plus 0.005 atoms a nm² in the last 30, unless they swing. A swing's mean can depend on the time steps. Bare foreign adatoms that are under 1e-20 a site name no solid, unless the face also holds islands of them, or bare carbon chains.", "crowding": "A fragment's binding weakens as in DFT's layers of it, or of one with the same two or more atoms other than H, and steeply beyond the densest, which a small cell can make too sharp for a large ligand. Any other, and NH3, is raised by the layer's spreading pressure times its van der Waals footprint, and if it's volatile by at most its binding. Any attraction in DFT's layers is left out, unless single atoms gather into islands. A gas with a calculated vapour pressure counts as volatile above 1e-4 Pa, a sharp switch that can itself start or stop the growth. Only this cycle's own layers lend their curves, so another cycle on this face may crowd the same fragment differently. A molecule that may lie on top of the layer takes almost no room, so one that evaporates slowly can pile up past a layer. A metal complex's saddle is raised as its reactants are, and any other by the mean of its two sides. There are no hydrogen bonds between unlike species, so NH3 and H2O are hindered too much. In 5678 of our rev-vdW-DF2 calculations of a fragment or a saddle in a layer of another, made after this rule was chosen, the mean rise was 0.52 eV, and 0.80 eV by this rule, whose mean error was 0.50 eV (77% of the rises' mean size). 40% of those layers were of O, CO, Cl or F, and 75% on pure metals. A full layer can jam, since a step's products need their whole size in it, which can give a false lack of growth. Growth can be very sensitive to those sizes: making one residue 7% smaller cut one cycle's a hundredfold, and giving fragments that differ only in H their own sizes, in place of one, moved some onsets by over 200 K, in several functionals alike. The model also assumes that H crowds only H, that bare metal atoms crowd only each other, that a co-reactant's own O, N, halogen, Si, B, Al or Zn species crowd only each other (but for O beside a halide or oxide precursor), and that all the rest crowd each other. In DFT's layers those groups do crowd each other. The assumption stands in for a real layer's defects and for reactions on top of it, so the groups' amounts can add up to more than a real face holds. One further run has a single group. Where a layer was calculated in two cells, and its lone fragment binds more strongly in the wider one than in the narrower, that gain is left out, as is any smaller repulsion."}, "checks_against_measurements": ["This model missed our pass mark against published processes (70% of each outcome right, and temperatures within 50 K, better than guessing their median and 75% in order). So did an earlier version, whose cases guided its changes. It ran at its own doses, on flat faces, and is fitted to no case, but wasn't built blind to any. Growth counted, self-limited or not, at any temperature that the paper tried, unless one foreign solid stayed favoured. The figures are rev-vdW-DF2's. Its new cases are too few for a pass. Of 6 processes that grew the metal, it grew it in 3, but all of those are just old cases with one more dose. In 6 that grew an oxide or a nitride, it grew no metal, but nothing else either. For 7 precursors, its temperatures of decomposition were a mean 219 K from the published ones (42% of the absolute temperature; +162 K with its sign), or 120 K (23%; +40 K) if their carbon can become graphite, against 85 K for guessing their median. Many of the published ones are only upper bounds, and one is disputed. On the old cases, which are no test of the changes, it grew the metal in 19 of the 24 that did (RPBE in 4, and rev-vdW-DF2 in 2 if every adsorbate crowds every other), and wrongly in 3 of the 11 that didn't. It was off by 78 K (16%; +58 K) in 18 lowest reported temperatures of growth, against 47 K for guessing, and by 267 K (50%; +255 K) in 8 of decomposition, or 126 K (24%; +37 K) with graphite, against 86 K. Temperatures outside 50 to 650 °C count as those ends, and without graphite 9 of the 15 precursors didn't decompose below 650 °C. Most of the processes that grew the metal burn the ligands of Ru, Rh or Ir, and none confirms the model's growth from a chloride, or of a silicide or an aluminide.", "The model also missed our pass mark on published processes for Co, Cu, Ni, Pt, W and four nitrides, with no silicide or aluminide among them. They were listed beforehand, but the model was then changed after runs on closely related cycles, and a few weren't calculated. In rev-vdW-DF2 it grew the metal in 13 of 15 that did (7 if every adsorbate crowds every other, and 4 in RPBE), though two of those were only a Cu precursor's own decomposition. The count stayed at 13 until more of nitrogen's steps were added, which made it 14, but that came after these results had been seen, so the gain is no test. It grew the metal in just 2 of 12 more that had been set aside as poorer tests. It grew a conducting nitride in 2 of 10 that did, and only from 450 °C. Of 28 that gave an oxide, another nitride or nothing, it wrongly grew the conductor in 11 (4 with that crowding), and nothing in 14. With O₂ or O₃ as the only co-reactant, all 12 processes of Co, Cu, Ni and W really gave oxides, but it gave the metal in 7. It was off by a mean 122 K (23% of the absolute temperature; +89 K with its sign) in 11 lowest reported temperatures of growth, most of all on the nitrides, against 79 K for guessing their median. In 11 temperatures of decomposition, many only bounds and none on Cu or Ni, it was off by 264 K (51%; +264 K), or 135 K (26%; +84 K) with graphite, against 66 K. Those figures count as 650 °C the 2 that didn't grow below that, and the 7 that didn't decompose (1 with graphite).", "Against the tabulated enthalpies of 26 whole reactions of 12 precursors (halides, carbonyls and RuO₄), for each molecule of precursor, the mean absolute error was 1.57 eV (47% of the mean size) in rev-vdW-DF2, 1.59 (47%) in r²SCAN+rVV10, 1.94 (57%) in optB88-vdW and 1.76 (52%) in RPBE. Every one was too far uphill in every method, so the methods' spread doesn't show this error. VASP repeated three of them in all but RPBE, and was a further 0.05 to 0.36 eV uphill (2% to 13% of the error). In rev-vdW-DF2, 93 differences between them of over 0.3 eV (5.1 on average) were 15% off, and 95% had the right sign. So rev-vdW-DF2 missed our pass mark (0.5 eV and 15%). For 3 that burn two precursors' ligands, the mean absolute error was 5.53 eV (8.9% of the mean size) in rev-vdW-DF2, 4.46 (7.1%) in r²SCAN+rVV10, 5.67 (9.1%) in optB88-vdW and 4.88 (7.8%) in RPBE. So rev-vdW-DF2 missed our pass mark (the same).", "Against 15 barriers of small molecules on Ru, Rh, Ir and NiAl, derived from measurements (three are those of functionals that match molecular beams, one of them RPBE), the mean absolute error was 0.41 eV (46% of the mean size) in rev-vdW-DF2, 0.50 (55%) in r²SCAN+rVV10, 0.35 (39%) in optB88-vdW and 0.16 (18%) in RPBE. On average rev-vdW-DF2 put the 7 from the gas 0.56 eV (77%) too low, the 5 splittings on the surface 0.29 eV (31%) too low and the 3 recombinations 0.28 eV (22%) too high. In rev-vdW-DF2, 29 differences between them of over 0.2 eV (0.87 on average) were 58% off, and 86% had the right sign. So rev-vdW-DF2 missed our pass mark (0.2 eV and 25%, with differences under 50% off and 85% right in sign). RPBE met it. Trends between faces are barely tested. No measured case had a halogen, a precursor or a large ligand, or was on Mo or a silicide.", "Against 9 binding energies of H, O and small molecules on Ru, Rh and Ir, derived from measurements, the mean absolute error was 0.33 eV (29% of the mean size) in rev-vdW-DF2, 0.49 (43%) in r²SCAN+rVV10, 0.33 (29%) in optB88-vdW and 0.29 (25%) in RPBE. In rev-vdW-DF2, all of them were too strong. RPBE's error is mostly that of NH₃ and two alkanes, which it binds too weakly or not at all. In rev-vdW-DF2, 7 differences between them of over 0.2 eV (0.61 on average) were 25% off, and 100% had the right sign. So rev-vdW-DF2 missed our pass mark (0.2 eV and 25%, with differences under 50% off and 85% right in sign). Trends between faces are barely tested. No measured case had a halogen, a precursor or a large ligand, or was on Mo or a compound."], "this_network": {"fragments": 53, "steps": {"with a saddle": 63, "with an estimated top": 2, "dropped, since a fragment of theirs falls apart by itself": 1}, "layers": 7}, "how_steps_are_given": "Each functional's list is the reaction energy and the barrier (electronic, in eV), and log10 of the rate constant per second at 200, 300 and 400 °C. All are for the bare face, and count from reactants that lie apart, so crowding changes them. A rate is the constant times each reactant's coverage, and a landing's is for one site at its dose's pressure. The bonds and the prefactor are rev-vdW-DF2's, and the prefactor goes with the electronic barrier at 300 °C. The lists of fastest steps rank only scissions, chosen transfers and desorption, and not additions or most other reverse steps, which may be faster.", "cycle": {"simulation": "rev-vdW-DF2's at 400 °C", "outcome": "no growth of Cu", "route": "A closed route for one unit of film, which doesn't run at any useful rate. It's pieced together from the commonest steps in any of that simulation's cycles, with a preference for taking up a co-reactant and for ordinary by-products.", "net": {"reaction": "1/3 [CuCl]3(g) + 1/2 chd(g) → Cu(s) + 1/2 C6H6(g) + HCl(g)", "electronic energy, and free energy at 200, 300 and 400 °C with each gas at 1 bar, in eV": {"rev-vdW-DF2": [-0.33, -0.76, -0.83, -0.9], "r²SCAN+rVV10": [-0.41, -0.83, -0.9, -0.98], "optB88-vdW": [-0.29, -0.71, -0.79, -0.86], "RPBE": [-0.14, -0.57, -0.64, -0.71]}, "agreement": "The functionals agree on the sign at 300 °C, where they differ by up to 0.26 eV, or 33% of its mean size.", "by_other_methods": {"about": "Enthalpy at 298 K, partly from measurement. The gases and the solid's free atoms are in each method, in Gaussians, with rev-vdW-DF2's vibrations. The atoms condense by their elements' measured enthalpies of sublimation (CRC Handbook, 2000), and a compound forms from its elements in rev-vdW-DF2. It has no spin–orbit coupling, whose lowering of a heavy atom would put deposition further downhill. No rate or simulation uses it. Against the tabulated enthalpies of 12 reductions of gaseous halides and oxides by H₂, the mean absolute error was 0.46 eV (20% of the mean size) in ωB97M-V, 0.55 (23%) in ωB97M(2) and 0.35 (15%) in CCSD(T). So ωB97M-V missed our pass mark (0.5 eV and 15%). On the 26 reactions by which the slabs' methods were checked, the mean absolute error was 0.72 eV (21% of the mean size) in ωB97M-V, 0.85 (25%) in ωB97M(2) and 0.32 (9.4%) in CCSD(T). On the 3 that burn ligands, the mean absolute error was 1.68 eV (2.7% of the mean size) in ωB97M-V, 1.68 (2.7%) in ωB97M(2) and 0.32 (2.1%) in CCSD(T) (on the 1 that gave a value). No scored case had Rh or Ir.", "enthalpy_at_25_°C_eV": {"CCSD(T)": -0.01, "ωB97M-V": -0.17, "ωB97M(2)": -0.01}}}, "doses": [{"dose": "[CuCl]3", "sum": "1/3 [CuCl]3(g) → Cu(s) + Cl*", "steps": [{"step": "[CuCl]3(g) → 3 CuCl*", "times": "1/3", "rev-vdW-DF2": [-1.77, 0.0, 2.9, 3.3, 3.4], "r²SCAN+rVV10": [-2.42, 0.0, 2.6, 3.0, 3.3], "optB88-vdW": [-1.87, 0.0, 2.8, 3.2, 3.4], "RPBE": [-0.22, 0.0, 2.0, 2.0, 2.0]}, {"step": "CuCl* → Cu* + Cl*", "rev-vdW-DF2": [0.05, 0.18, 10.5, 10.8, 11.1], "r²SCAN+rVV10": [0.04, 0.18, 10.4, 10.8, 11.0], "optB88-vdW": [0.07, 0.19, 10.4, 10.8, 11.0], "RPBE": [0.14, 0.25, 9.7, 10.2, 10.5], "bonds_at_the_saddle": "Cu–Cl 3.08 Å", "log10_prefactor": 12.4}, {"step": "Cu* → Cu(s)", "reaction_energy_eV": {"rev-vdW-DF2": -0.81, "r²SCAN+rVV10": -0.97, "optB88-vdW": -0.76, "RPBE": -0.7}}]}, {"dose": "chd", "sum": "1/2 chd(g) + Cl* → 1/2 C6H6(g) + HCl(g)", "steps": [{"step": "chd(g) → chd*", "times": "1/2", "rev-vdW-DF2": [-0.69, 0.0, 5.0, 4.9, 4.9], "r²SCAN+rVV10": [-1.0, 0.0, 5.0, 4.9, 4.9], "optB88-vdW": [-0.75, 0.0, 5.0, 4.9, 4.9], "RPBE": [0.54, 0.54, -4.6, -3.4, -2.5]}, {"step": "chd* → cyclo[CH2CHCHCHCHCH]* + H*", "times": "1/2", "rev-vdW-DF2": [0.03, 0.7, 6.5, 7.5, 8.3], "r²SCAN+rVV10": [-0.22, 0.54, 8.2, 8.9, 9.4], "optB88-vdW": [0.16, 0.84, 4.9, 6.2, 7.2], "RPBE": [0.4, 1.06, 2.6, 4.3, 5.5], "bonds_at_the_saddle": "C–H 1.58 Å", "log10_prefactor": 13.7}, {"step": "cyclo[CH2CHCHCHCHCH]* → C6H6* + H*", "times": "1/2", "rev-vdW-DF2": [-0.51, 0.6, 9.1, 10.0, 10.7], "r²SCAN+rVV10": [-0.45, 0.74, 7.6, 8.8, 9.7], "optB88-vdW": [-0.63, 0.54, 9.8, 10.6, 11.2], "RPBE": [-0.89, 0.38, 11.4, 12.0, 12.3], "bonds_at_the_saddle": "C–H 1.39 Å", "log10_prefactor": 15.3}, {"step": "C6H6* → C6H6(g)", "times": "1/2", "rev-vdW-DF2": [0.57, 0.57, 9.5, 10.4, 11.0], "r²SCAN+rVV10": [0.81, 0.81, 6.9, 8.3, 9.2], "optB88-vdW": [0.68, 0.68, 8.4, 9.4, 10.2], "RPBE": [-0.47, 0.0, 13.0, 13.1, 13.1], "log10_prefactor": 15.4}, {"step": "Cl* + H* → HCl*", "rev-vdW-DF2": [1.12, 1.33, 0.5, 2.9, 4.6], "r²SCAN+rVV10": [1.51, 1.6, -2.3, 0.6, 2.6], "optB88-vdW": [1.08, 1.33, 0.6, 3.0, 4.6], "RPBE": [0.76, 1.2, 2.0, 4.1, 5.7], "bonds_at_the_saddle": "Cl–H 1.61 Å", "log10_prefactor": 14.7}, {"step": "HCl* → HCl(g)", "rev-vdW-DF2": [0.19, 0.19, 11.7, 11.9, 12.0], "r²SCAN+rVV10": [0.25, 0.25, 11.0, 11.4, 11.6], "optB88-vdW": [0.22, 0.22, 11.3, 11.6, 11.8], "RPBE": [-0.05, 0.0, 13.0, 13.1, 13.1], "log10_prefactor": 13.5}]}]}, "competing_reactions": {"fastest_steps_of_each_reactant_and_ligand": {"CuCl*": [{"step": "CuCl* → Cu* + Cl*", "values": "as above"}, {"step": "CuCl* + H* → Cu* + HCl*", "note": "Its top isn't a converged saddle, but is held where a learned potential's was.", "rev-vdW-DF2": [1.18, 1.18, 1.7, 4.0, 5.6], "r²SCAN+rVV10": [1.54, 1.54, -1.8, 1.1, 3.2], "optB88-vdW": [1.15, 1.16, 2.0, 4.2, 5.8], "RPBE": [0.9, 1.0, 3.7, 5.6, 7.0], "log10_prefactor": 14.4}, {"step": "CuCl* → CuCl(g)", "rev-vdW-DF2": [2.44, 2.44, -9.7, -5.3, -2.2], "r²SCAN+rVV10": [2.93, 2.93, -14.9, -9.6, -5.9], "optB88-vdW": [2.47, 2.47, -9.9, -5.5, -2.4], "RPBE": [1.69, 1.69, -1.7, 1.3, 3.4], "log10_prefactor": 16.2}], "chd*": [{"step": "chd* → chd(g)", "rev-vdW-DF2": [0.69, 0.69, 9.4, 10.6, 11.4], "r²SCAN+rVV10": [1.0, 1.0, 6.2, 7.9, 9.1], "optB88-vdW": [0.75, 0.75, 8.8, 10.1, 10.9], "RPBE": [-0.54, 0.0, 13.0, 13.1, 13.1], "log10_prefactor": 16.7}, {"step": "chd* → cyclo[CH2CHCHCHCHCH]* + H*", "values": "as above"}]}, "the_precursor_alone": {"about": "One dose and purge of the precursor on the clean face at 400 °C, in rev-vdW-DF2's simulation.", "gases_given_off_less_taken_up_per_nm2": {"[CuCl]3(g)": -1.6, "[CuCl]4(g)": -0.59, "CuCl(g)": -0.21}, "left_on_each_nm2": {"Cl*": 7.4}, "one_of_its_routes": "[CuCl]3(g) → 3 Cu(s) + 3 Cl*", "steps": [{"step": "[CuCl]3(g) → 3 CuCl*", "values": "as above"}, {"step": "CuCl* → Cu* + Cl*", "times": "3", "values": "as above"}, {"step": "Cu* → Cu(s)", "times": "3", "values": "as above"}]}, "by_thermodynamics": {"about": "Each reactant's most favourable overall reaction by itself or with the film, whatever its rate, among the calculated solids and this network's gases, by rev-vdW-DF2's free energy at 300 °C.", "[CuCl]3": {"reaction": "[CuCl]4(g) → 4 CuCl(s)", "electronic energy, and free energy at 200, 300 and 400 °C with each gas at 1 bar, in eV": {"rev-vdW-DF2": [-1.08, -0.29, -0.14, 0.01], "r²SCAN+rVV10": [-1.72, -0.92, -0.77, -0.62], "optB88-vdW": [-1.43, -0.63, -0.48, -0.33], "RPBE": [1.23, 2.03, 2.17, 2.32]}, "agreement": "The functionals disagree on the sign at 300 °C, where they differ by up to 2.94 eV, or 330% of its mean size."}, "chd": {"reaction": "chd(g) → 4 C(s) + 2 CH4(g)", "electronic energy, and free energy at 200, 300 and 400 °C with each gas at 1 bar, in eV": {"rev-vdW-DF2": [-2.61, -3.19, -3.29, -3.38], "r²SCAN+rVV10": [-2.76, -3.33, -3.44, -3.53], "optB88-vdW": [-2.65, -3.22, -3.32, -3.42], "RPBE": [-2.14, -2.71, -2.81, -2.91]}, "agreement": "The functionals agree on the sign at 300 °C, where they differ by up to 0.63 eV, or 20% of its mean size."}}, "decomposition_in_the_gas": {"method": "Single points in Gaussian bases in our DFT code, on PBE0-D3(BJ) structures, for the single steps that a search with the learned potential OrbMol-v2 found likeliest. Saddles have transition-state theory's rates, and bonds that break without one a ceiling, from rejoining at every collision. The rates are for 10 Pa of the vapour in 100 Pa of N2, and are forward ones alone, so less is lost where the products rejoin. Surfaces, chains and routes of several steps aren't counted, and can be far faster. Against 5 measured rates of silanes' and aluminium alkyls' eliminations at high pressure, the rates were off by a mean factor of 18.1 in ωB97M-V, 19.8 in PBE0-D3(BJ) and 86.0 in r²SCAN-D4. As free-energy barriers, in ωB97M-V, 8 differences between them of over 0.2 eV (0.68 on average) were 29% off, and 100% had the right sign. So ωB97M-V missed our pass mark (tenfold, with differences under 50% off and 85% right in sign). No transition metal's rate was checked, nor the slowing at low pressure. These rates aren't in the simulation.", "[CuCl]3": {"fastest_at_400_°C": "CuCl → Cu + Cl", "doubts": ["These are the rates of the route through single CuCl alone, and neither the vapour's rate nor a ceiling on it: at 300 °C it's mostly oligomers, which may decompose far faster by themselves."], "log10 of the calculated channels' forward rate per second at 200, 300 and 400 °C": {"ωB97M-V": [-45.8, -35.2, -27.9], "PBE0-D3(BJ)": [-34.2, -27.0], "r²SCAN-D4": [-48.6, -37.5, -29.8], "ωB97M(2)": [-47.5, -36.6, -29.0]}, "notes_on_the_results": {"doubts": ["The splitting of Cu2Cl2 or Cu3Cl3 or Cu4Cl4 isn't counted as decomposition. In ωB97M-V, under 0.1% of the formula units in 10 Pa are single CuCl at 100 °C, and under 0.1% at 400 °C. The total lacks their reactions with each other, and the oligomers' own channels."]}}, "chd": {"fastest_at_400_°C": "chd → cyclo[CH2CHCHCHCHCH] + H", "doubts": ["A molecule with a ring or a multiple bond often falls apart fastest by a shift of hydrogen, a retro-ene step or its ring's opening, which the total lacks."], "log10 of a ceiling on the calculated channels' forward rate per second at 200, 300 and 400 °C": {"ωB97M-V": [-17.9, -11.9, -7.6], "PBE0-D3(BJ)": [-15.8, -10.2, -6.2], "r²SCAN-D4": [-14.8, -9.3, -5.4], "ωB97M(2)": [-18.4, -12.3, -7.9], "CCSD(T)": [-18.5, -12.3, -8.0]}}}}, "simulated_growth": {"about": "Simulated every 25 °C. Growth is the metal's atoms a nm² in the last cycle, and counts from 0.15. It's unlimited, as in chemical vapour deposition, if it's over 30 or if a dose of the precursor by itself still deposits over a quarter as much after 200 to 1,900 s of it, on the shared steps, which lack any traps or routes that this cycle's add. That deposit may then still be changing, by tenfold or more. What one reactant deposits otherwise is named at about that share, and etching is a net loss of the metal. Such rates assume an endless supply of gas. Self-limited growth needn't be saturated, since the cycle may clear the residues that stop a reactant by itself. A window is where growth is self-limited, the metal's share of the deposit is within 9 at.% of the film's, the precursor doesn't go on depositing with its residues, and no foreign solid is named. One is named only if it's favoured at the end of every dose (in unlimited growth, of the precursor's), among the elements and the incomplete set of compounds, nearly all binary, that were calculated. The face also has to hold over one atom a nm² of each of its foreign elements, even if only in whole ligands, so a solid may be favoured within a window too. Of several, the one that gains most for each of its atoms is named, though another may be more stable. All four functionals put every checked deposition from a halide, a carbonyl or RuO4 too far uphill, by about half of its enthalpy's mean size, so a lack of growth, or etching, may be false even where they agree.", "doubt": "For this halide the functionals may err downhill. rev-vdW-DF2's enthalpy of 1/4 [CuCl]4(g) → Cu(s) + 1/2 Cl2(g) at 25 °C is 0.72 eV, 28% under ωB97M-V's 1.00 (which uses the metal's measured sublimation), and optB88-vdW's is near it. So their growth, above all by the precursor alone, may be false or begin too cold. In rev-vdW-DF2 CuCl's dose is over 10,000 times its vapour pressure at 50 °C, so it would probably just condense there. The model doesn't let it, so any growth there may be false. Growth counts as self-limited at 500 to 575 °C in rev-vdW-DF2; 575 to 600 °C in r²SCAN+rVV10, though it's unlimited at a lower temperature. Only thresholds tell the two apart, so it may still rise in step with the dose.", "rev-vdW-DF2": {"°C": [100, 150, 200, 250, 300, 350, 400], "Cu in a cycle": [0, 0, 0, 0, 0, 0, 0.0059], "Cu from the precursor alone": [0, 0, 0, 0, 0, 0, 0.013], "at_400_°C_where_the_cycles_give_no_growth": {"left_on_each_nm2": {"Cl*": 7.6}, "most_limiting_step": "2 Cl* → Cl2(g), in the dose and purge of [CuCl]3. Its barrier on the bare face is 3.93 eV. Made ten times faster both ways, it raises the growth a few cycles later from 0.0059 to 0.033, the most of 5 tried that pile up no residue. Over the last 20 of 200 more cycles the mean growth is 0.033 with that haste, and 0.0059 without."}}, "r²SCAN+rVV10": {"outcomes": {"50 to 500 °C": "no growth of Cu", "525 to 550 °C": "unlimited growth", "625 to 650 °C": "unlimited growth"}, "°C": [100, 150, 200, 250, 300, 350, 400], "Cu in a cycle": [0, 0, 0, 0, 0.0056, 0.015, 0.038], "Cu from the precursor alone": [0, 0, 0, 0, 0, 0, 0], "at_400_°C_where_the_cycles_give_no_growth": {"left_on_each_nm2": {"Cl*": 7.5}, "most_limiting_step": "chd* → cyclo[CH2CHCHCHCHCH]* + H*, in the dose and purge of chd. Its barrier on the bare face is 0.54 eV. Made ten times faster both ways, it raises the growth a few cycles later from 0.038 to 7.5, the most of 5 tried that pile up no residue. Over the last 20 of 200 more cycles the mean growth is 7.5 with that haste, and 0.038 without."}}, "optB88-vdW": {"outcomes": {"50 to 475 °C": "no growth of Cu", "500 to 600 °C": "self-limited growth", "625 to 650 °C": "unlimited growth"}, "°C": [100, 150, 200, 250, 300, 350, 400], "Cu in a cycle": [0, 0, 0, 0, 0, 0, 0], "Cu from the precursor alone": [0, 0, 0, 0, 0, 0, 0], "at_400_°C_where_the_cycles_give_no_growth": {"left_on_each_nm2": {"Cl*": 7.6}, "most_limiting_step": "2 Cl* → Cl2(g), in the dose and purge of [CuCl]3. Its barrier on the bare face is 3.95 eV. Made ten times faster both ways, it raises the growth a few cycles later from 0.0017 to 0.013, the most of 4 tried that pile up no residue. Over the last 20 of 200 more cycles the mean growth is 0.013 with that haste, and 0.0017 without."}}, "RPBE": {"outcomes": {"50 to 650 °C": "no growth of Cu"}, "°C": [100, 150, 200, 250, 300, 350, 400], "Cu in a cycle": [0, 0, 0, 0, 0, 0, 0], "Cu from the precursor alone": [0, 0, 0, -0.013, 0, 0, 0], "at_400_°C_where_the_cycles_give_no_growth": {"left_on_each_nm2": {}, "most_limiting_step": "Cl* → Cl(g), in the dose and purge of [CuCl]3. Its barrier on the bare face is 2.82 eV. Made ten times faster both ways, it raises the growth a few cycles later from 7.1e-06 to 5.2e-05, the most of 5 tried that pile up no residue. Over the last 20 of 200 more cycles the mean growth is 5.2e-05 with that haste, and 7.1e-06 without."}}, "rev-vdW-DF2, if every adsorbate crowds every other": {"50 to 450 °C": "no growth of Cu", "475 °C": "unlimited growth", "500 to 575 °C": "self-limited growth", "600 to 650 °C": "unlimited growth"}, "rev-vdW-DF2, if a metal atom can join or leave the film with one halogen, as at a kink": {"50 to 450 °C": "no growth of Cu", "475 °C": "unlimited growth", "500 to 575 °C": "self-limited growth", "600 to 650 °C": "unlimited growth"}}, "one_simulated_cycle": {"about": "Cycle 7 of rev-vdW-DF2's simulation at 400 °C, on each nm². Only the largest amounts are given.", "doses": [{"dose": "[CuCl]3", "gases_given_off_less_taken_up": {"CuCl(g)": -0.094}, "left_after_its_purge": {"Cl*": 7.7}}, {"dose": "chd", "gases_given_off_less_taken_up": {"CuCl(g)": 0.09}, "left_after_its_purge": {"Cl*": 7.6}}]}, "simulated_window_up_to_400_°C": {"rev-vdW-DF2": "none", "r²SCAN+rVV10": "none", "optB88-vdW": "none", "RPBE": "none", "agreement": "No functional has one.", "rev-vdW-DF2, if every adsorbate crowds every other": "none", "rev-vdW-DF2, if a metal atom can join or leave the film with one halogen, as at a kink": "none"}}